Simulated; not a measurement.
{"material": "amorphous In₅₅Zn₄₅ oxide", "family": "amorphous oxide semiconductors", "design": {"base": "Zn", "second": "In", "second_percent": 55, "third": null, "third_percent": 0, "fourth": null, "fourth_percent": 0}, "nominal_atomic_percent": {"In": 24.18, "O": 56.04, "Zn": 19.78}, "method": "One cell of this glass, which learned potentials quenched from the melt and DFT then relaxed. One cell's values scatter about the glass's. Springs kept the hot anions from pairing. So fast a quench leaves more disorder than a real glass has, and the composition may really crystallise or unmix. VASP then calculated the cells in r²SCAN+rVV10 at one k-point, without spin. A cell counts as relaxed if no force is over 0.15 eV/Å. A learned potential proposes how the ions follow a strain or a field, and directions in which it slides are pinned. That can leave one cell's modulus a fifth too high. The moduli are Voigt's averages, an upper bound. Neighbours are counted within 1.32 times the cation's usual distance to its three nearest anions, and their means are over the cations. The mean bond length averages each kind of bond's median. The formation energy is from the elements' crystals and molecules, whose runs had their own cutoff and k-meshes, with no correction. The electrons' responses are plain r²SCAN's. The spectrum is of independent electrons on a finer mesh, with the empty bands raised by HSE06's shift. Tauc's line is fitted where α is 30,000 to 200,000 per cm, and no gap is given where it ends well below the cells' lowest transitions. The index is at 633 nm, from ε∞ in a finite field, with that spectrum's dispersion.", "check_against_measurements": {"summary": "Against measurements on dense films and bulk glasses of oxides and oxynitrides, this method's mean error, and its root-mean-square error in a change, were: density 1% low and 5% (45 cases); Young's modulus 18% low and 21% (29 cases); index 1% high and 3% (34 cases); dielectric constant κ 3% low and 37% (76 cases); Tauc gap 13% low and 23% (31 cases, and 1 with no value). Over amorphous materials of all sorts, they were 1% high and 2% for 50 bond lengths, and 1% high and 13% for 53 coordination numbers. No formation energy or thermal conductivity was compared.", "properties": {"density": {"bar": "met", "least_change_taken_as_resolved": "12%"}, "Young's modulus": {"bar": "missed, with an error in a change of 21% (23% among films), against a bar of 11% and 64% for predicting no change", "least_change_taken_as_resolved": "26%"}, "refractive index": {"bar": "missed, with an error in a change of 4.1% among films, against a bar of 3.5% and 19% for predicting no change", "least_change_taken_as_resolved": "7%"}, "dielectric constant κ": {"bar": "missed, with an error in a change of 37% (45% among films), against a bar of 15% and 90% for predicting no change", "least_change_taken_as_resolved": "57%"}, "mean bond length": {"bar": "missed, with an error in a change of 2.7% among films, against a bar of 2% and 22% for predicting no change", "least_change_taken_as_resolved": "4%"}, "mean coordination number": {"bar": "missed, with an error in a change of 13% (15% among films), against a bar of 10% and 69% for predicting no change", "least_change_taken_as_resolved": "17%"}}}, "atoms_in_the_cell": {"In": 24, "O": 55, "Zn": 19}, "density_g_per_cm3": 6.294, "youngs_modulus_gpa": 100.056, "mean_coordination": 5.07, "mean_bond_length_angstrom": 2.098, "formation_energy_ev_per_atom": -1.663, "bulk_modulus_gpa": 115.705, "shear_modulus_gpa": 36.897, "failures": [], "structure_from_the_learned_potential": {"cubic_cell_side_angstrom": 10.907, "positions_angstrom": {"In": [[4.407, 2.078, 3.079], [8.035, 6.479, 10.709], [10.335, 0.916, 9.714], [6.602, 10.033, 3.725], [1.711, 9.173, 10.416], [3.7, 6.696, 8.698], [5.45, 9.432, 8.327], [7.932, 1.719, 3.495], [9.788, 8.524, 7.71], [3.689, 8.609, 3.13], [9.016, 7.009, 4.678], [2.043, 8.778, 7.39], [9.567, 4.419, 2.755], [1.726, 3.729, 8.717], [0.331, 6.355, 10.634], [4.927, 10.491, 0.885], [1.556, 6.184, 5.5], [9.714, 9.617, 1.645], [7.387, 1.712, 0.333], [1.912, 0.586, 1.68], [0.45, 9.356, 4.611], [6.597, 7.16, 2.572], [5.863, 4.257, 8.486], [0.388, 0.67, 6.891]], "O": [[9.35, 0.991, 7.76], [3.026, 4.928, 4.618], [8.717, 6.961, 6.718], [8.813, 2.563, 9.878], [7.726, 9.425, 8.12], [5.734, 2.681, 10.131], [6.027, 10.684, 10.04], [8.9, 4.122, 6.697], [10.832, 4.658, 9.377], [6.141, 0.981, 2.152], [10.653, 5.499, 4.404], [6.424, 3.1, 4.214], [7.88, 5.468, 3.666], [9.561, 2.812, 4.164], [10.114, 8.155, 3.327], [7.105, 0.549, 5.246], [0.324, 8.202, 0.836], [0.486, 7.768, 6.363], [1.86, 7.169, 9.498], [7.227, 8.123, 4.295], [8.479, 10.684, 2.958], [1.93, 10.331, 5.99], [0.453, 10.796, 3.051], [5.999, 5.363, 6.454], [5.654, 7.428, 8.697], [2.163, 2.337, 2.918], [4.905, 0.21, 7.297], [3.768, 1.283, 1.034], [4.656, 6.737, 3.492], [1.919, 7.896, 3.943], [3.997, 2.029, 5.183], [2.325, 3.505, 10.682], [6.496, 5.823, 1.05], [1.009, 1.763, 8.567], [2.994, 9.563, 1.283], [8.813, 0.087, 0.069], [9.632, 7.124, 9.318], [3.4, 9.166, 8.965], [9.618, 5.519, 0.898], [6.538, 2.532, 7.525], [0.832, 2.127, 5.477], [4.451, 10.292, 4.115], [7.939, 3.109, 1.787], [5.59, 8.96, 2.084], [0.662, 10.895, 0.195], [10.73, 3.013, 1.614], [1.72, 5.699, 1.718], [0.446, 9.727, 8.576], [8.062, 8.377, 0.701], [1.343, 4.433, 6.753], [3.854, 4.642, 8.647], [7.536, 5.357, 8.983], [3.292, 7.144, 6.642], [9.936, 10.005, 6.031], [4.546, 3.897, 2.007]], "Zn": [[7.804, 9.578, 10.104], [4.101, 3.1, 0.183], [5.851, 1.967, 5.81], [10.548, 3.763, 5.724], [9.936, 3.715, 10.889], [7.377, 4.42, 5.363], [4.54, 6.023, 5.383], [5.504, 1.329, 8.745], [3.413, 5.366, 2.709], [6.987, 6.763, 7.476], [8.2, 10.768, 6.644], [6.453, 4.257, 2.25], [8.484, 2.694, 7.933], [0.712, 7.13, 2.531], [0.26, 1.796, 3.606], [3.701, 0.153, 5.717], [9.43, 5.443, 8.108], [2.452, 3.219, 5.38], [1.603, 3.726, 1.533]]}}, "structure_relaxed_by_dft": {"cubic_cell_side_angstrom": 10.877, "positions_angstrom": {"In": [[4.406, 2.086, 3.075], [8.013, 6.458, 10.673], [10.313, 0.912, 9.694], [6.586, 10.001, 3.71], [1.708, 9.156, 10.396], [3.697, 6.648, 8.678], [5.434, 9.402, 8.326], [7.893, 1.719, 3.482], [9.76, 8.501, 7.694], [3.684, 8.581, 3.123], [8.991, 6.996, 4.666], [2.047, 8.741, 7.39], [9.54, 4.41, 2.746], [1.725, 3.72, 8.678], [0.344, 6.332, 10.61], [4.903, 10.468, 0.883], [1.558, 6.169, 5.481], [9.693, 9.594, 1.644], [7.362, 1.694, 0.327], [1.909, 0.595, 1.694], [0.455, 9.328, 4.601], [6.592, 7.143, 2.555], [5.857, 4.243, 8.462], [0.394, 0.657, 6.88]], "O": [[9.332, 0.98, 7.747], [3.015, 4.918, 4.589], [8.705, 6.937, 6.701], [8.79, 2.539, 9.854], [7.691, 9.386, 8.098], [5.724, 2.687, 10.105], [6.027, 10.666, 10.022], [8.868, 4.116, 6.671], [10.799, 4.64, 9.346], [6.119, 0.98, 2.143], [10.633, 5.491, 4.365], [6.377, 3.097, 4.187], [7.85, 5.464, 3.637], [9.501, 2.824, 4.167], [10.079, 8.141, 3.318], [7.073, 0.554, 5.229], [0.327, 8.184, 0.833], [0.486, 7.739, 6.358], [1.856, 7.148, 9.447], [7.193, 8.1, 4.31], [8.456, 10.659, 2.95], [1.926, 10.287, 5.978], [0.449, 10.766, 3.046], [5.986, 5.343, 6.443], [5.64, 7.397, 8.69], [2.165, 2.346, 2.945], [4.885, 0.198, 7.279], [3.747, 1.295, 1.027], [4.66, 6.715, 3.476], [1.918, 7.867, 3.936], [3.978, 2.023, 5.173], [2.305, 3.535, 10.651], [6.46, 5.814, 1.021], [1.036, 1.752, 8.547], [2.978, 9.533, 1.291], [8.797, 0.07, 0.079], [9.611, 7.122, 9.311], [3.399, 9.167, 8.971], [9.597, 5.497, 0.898], [6.53, 2.517, 7.507], [0.807, 2.102, 5.46], [4.44, 10.277, 4.088], [7.922, 3.102, 1.774], [5.577, 8.927, 2.063], [0.677, 0.007, 0.199], [10.702, 2.967, 1.627], [1.716, 5.693, 1.68], [0.446, 9.709, 8.558], [8.042, 8.335, 0.736], [1.315, 4.435, 6.726], [3.836, 4.593, 8.588], [7.531, 5.331, 8.957], [3.303, 7.126, 6.623], [9.902, 9.97, 6.011], [4.526, 3.894, 1.991]], "Zn": [[7.79, 9.529, 10.089], [4.081, 3.105, 0.17], [5.822, 1.964, 5.809], [10.517, 3.748, 5.716], [9.904, 3.696, 10.864], [7.356, 4.405, 5.338], [4.538, 5.994, 5.359], [5.479, 1.328, 8.723], [3.411, 5.365, 2.683], [6.974, 6.75, 7.452], [8.171, 10.747, 6.622], [6.432, 4.255, 2.223], [8.474, 2.694, 7.912], [0.702, 7.105, 2.529], [0.218, 1.794, 3.588], [3.682, 0.153, 5.699], [9.421, 5.433, 8.082], [2.418, 3.197, 5.297], [1.599, 3.711, 1.543]]}}, "run_times": ["melt and quench on the learned potential PET-MAD-S 1.6, 6 runs (98 to 100 atoms): 5,509 to 9,706 s each on 4 vCPUs (AMD EPYC, Intel Xeon).", "r²SCAN+rVV10 relaxation in VASP, 6 runs (98 to 100 atoms): 1,051 to 4,420 s each on 16 vCPUs (AMD EPYC).", "r²SCAN response to a field in VASP, 4 runs (98 to 100 atoms): 3,193 to 4,821 s each on 16 vCPUs (AMD EPYC).", "r²SCAN+rVV10 force constants in VASP, 4 runs (98 to 100 atoms): 1,551 to 1,962 s each on 16 vCPUs (AMD EPYC, Intel Xeon).", "r²SCAN+rVV10 elastic constants in VASP, 6 runs (98 to 100 atoms): 2,269 to 5,732 s each on 16 vCPUs (AMD EPYC, Intel Xeon).", "HSE06 levels in VASP, 4 runs (98 to 100 atoms): 286 to 470 s each on 16 vCPUs (AMD EPYC).", "r²SCAN optical spectrum in VASP, 4 runs (98 to 100 atoms): 1,466 to 2,830 s each on 16 vCPUs (AMD EPYC)."]}